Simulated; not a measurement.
{"formula": "Cr2(NH3)6(NH2)3I3", "space_group": "P6_3/mmc", "property": "effective masses", "method": {"name": "r²SCAN+rVV10 without spin–orbit coupling or phonons, as the bare bands' conductivity masses, averaged over each edge's carriers at 300 K", "program": "The DFT code and BoltzTraP2 26.3.1"}, "notes": ["A carrier's mass is the harmonic mean over directions.", "The distance to the next band is the least at one k-point, among the states within 0.1 eV of the edge.", "The moments are held in their order, which a real crystal may have lost at 300 K. Another order, even of nearly the same energy, can halve or double a heavy mass.", "Values are capped at 50 mₑ. A heavier mass is only rough, and the interpolation's noise can make it far too light.", "The remaining notes are on the crystal's structure and ground state.", "Without a U, the gap in r²SCAN+rVV10 of a compound with moments on an open d shell can be several times too narrow.", "r²SCAN+rVV10 can choose the wrong magnetic order, or give one to a crystal that really has none."], "caution": "Some of these results are doubtful; see the notes after them.", "structure": {"cell": {"a": 7.588, "c": 17.328}, "sites": [["Cr", "4f", "1/3", "2/3", 0.1743], ["N", "6h", 0.4501, 0.9002, 0.25], ["N", "12k", 0.2042, 0.4084, 0.1015], ["H", "12j", 0.0083, 0.3959, 0.25], ["H", "12k", 0.2227, 0.4454, 0.0442], ["H", "24l", 0.0521, 0.3214, 0.1119], ["I", "2b", 0, 0, 0.25], ["I", "4f", "1/3", "2/3", 0.5932]], "relaxed_in": "r²SCAN+rVV10", "starting_structure": "a calculated one from the Materials Project"}, "values": {"electron_mass_mₑ": 4.8, "electron_masses_by_direction_mₑ": {"in the ab plane": 4.9, "along c": 4.8}, "electron_density_of_states_mass_mₑ": 2.2, "effective_density_of_conduction_states_at_300_K_per_cm3": 7.9e+19, "conduction_bottom_at": "Γ", "distance_to_the_next_conduction_band_of_its_spin_eV": 0.0, "hole_mass_mₑ": 42, "hole_masses_by_direction_mₑ": {"in the ab plane": "over 50", "along c": 20}, "hole_density_of_states_mass_mₑ": 14, "effective_density_of_valence_states_at_300_K_per_cm3": 1.3e+21, "valence_top_at": "Γ", "distance_to_the_next_valence_band_of_its_spin_eV": 0.0}, "ground_state": {"method": "r²SCAN+rVV10", "program": "dft", "energy_above_hull_meV_per_atom": 0, "magnetic_order": "antiferromagnetic"}, "notes_on_the_results": {"notes": ["Holes, whose edge lies at Γ: 100 mₑ in the ab plane and 19.7 along c, with a harmonic mean of 42.5. Their density-of-states mass, with all bands and valleys, is 13.8 mₑ. At the edge's own wavevector, the next band of its spin lies 0.06 eV lower. Among the states within 0.1 eV of the edge, that vertical distance falls to zero."], "on_the_method": {"known_error": "We have no test on magnets or on crystals of molecules or on bands as narrow as its electrons' and holes', whose masses depend strongly on the functional, and whose real carriers often hop as small polarons."}}, "run_times": {"this_property": ["r²SCAN+rVV10 single point with band energies, 7 runs (76 atoms, 75 k-points, spin-polarised): from 84 s (bands at 10 k-points) to 13 min (bands at 320 k-points) on 16 vCPUs (Intel Xeon), summing to 38 min.", "BoltzTraP2, band interpolation and Boltzmann transport (76 atoms, 24 bands, 68 irreducible k-points): 15 s on 4 vCPUs (AMD EPYC).", "Together these used 10 vCPU-hours."]}}